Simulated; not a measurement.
{"formula": "SiS2", "space_group": "I-42d", "property": "point defect", "of": {"defect": "Co on Si's site"}, "method": {"name": "r²SCAN supercell at one k-point, searched from several starting structures in PBEsol, corrected for its size, and set against HSE06's band edges", "program": "VASP 6.6.1, with our DFT code for the band edges and the permittivity, and pydefect 0.10.1 for the correction", "known_error": "Twenty-nine levels of Ti to Cu, nearly all in tetrahedral semiconductors, were 0.2 eV from measured ones on average, but both in gaps of over 3.5 eV were 0.8 too high; formation energies were 0.5 eV off for Schottky and Frenkel pairs, nearly all in halides, and a like calculation of neutral oxygen vacancies was 0.8 eV off."}, "notes": ["Charges from +3 to −3 were calculated, in a supercell of 48 atoms whose images lie 11.1 Å apart. There, at one mean-value k-point, away from Γ, VASP relaxed 32 defect structures with PBEsol, and then, with r²SCAN, the best at each charge that the defect held. A relaxation stops, often at its first step in the second functional, once it is predicted to gain under 4 meV more in the first or 8 meV in the second, and that gain is counted. One that runs out of steps may have up to 50 meV left. The size correction (after Kumagai and Oba) uses a static permittivity of 6.7 to 7.7 by axis.", "Where Co has a partly filled d or f shell, its levels are less sure, since r²SCAN misplaces such a shell.", "The remaining notes are on the crystal's structure and ground state.", "The measured crystal that matches it was made under high pressure, and may be only metastable at normal pressure.", "A real form can lie above another if it is made at high pressure or temperature. DFT can also misrank two forms, as r²SCAN puts rutile above anatase, and hcp Co above bcc.", "The gap in r²SCAN is typically 20 to 30% too narrow, by our tests."], "caution": "Some of these results are doubtful; see the notes after them.", "structure": {"cell": {"a": 5.553, "c": 8.7}, "sites": [["Si", "4a", 0, 0, 0], ["S", "8d", 0.2177, 0.25, 0.125]], "relaxed_in": "r²SCAN", "starting_structure": "a measured one from the Crystallography Open Database"}, "values": {"host_band_gap_eV": 4.2, "stable_charges": [1, 0, -1, -2], "transition_levels": [{"charges": "+1/0", "above_valence_band_eV": 0.62, "below_conduction_band_eV": 3.58}, {"charges": "0/-1", "above_valence_band_eV": 1.5, "below_conduction_band_eV": 2.7}, {"charges": "-1/-2", "above_valence_band_eV": 2.65, "below_conduction_band_eV": 1.55}], "formation_energy_with_fermi_level_at_valence_band_top_eV": {"+2": 1.35, "+1": 1.24, "0": 1.86, "-1": 3.36, "-2": 6.01, "-3": 10.73}, "formation_energy_with_fermi_level_in_mid_gap_eV": 1.26, "growth_for_these_energies": {"favours_the_defect": "most", "chemical_potentials_from_elements_at_0_K_eV": {"Co": -1.02, "Si": -1.86}, "in_equilibrium_with": ["solid CoS₂ from the Materials Project"]}, "unpaired_electrons": {"+1": 0, "0": 3, "-1": 4, "-2": 3}, "capture_of_a_carrier": {"charge_before": -2, "captures": "hole", "zero_phonon_line_eV": 2.65, "relaxation_energy_eV": 0.28, "mean_phonon_energy_meV": 57, "huang_rhys_factor": 5.0, "classical_barrier_to_nonradiative_capture_eV": 4.93, "emission_peak_if_radiative_eV": 2.37, "emission_width_at_300_K_eV": 0.33}}, "ground_state": {"method": "r²SCAN", "program": "our DFT code", "energy_above_hull_meV_per_atom": 22, "magnetic_order": "none"}, "notes_on_the_results": {"notes": ["Aligned by the mean electrostatic potential, HSE06's valence-band top lies 0.46 eV below r²SCAN's, and its conduction-band bottom 0.19 eV above r²SCAN's, whose gap is 3.56 eV with the supercell's settings. Unless it is said below, a deep level stays put while those edges move, so its depth changes by that edge's shift.", "At a charge of −1, with four unpaired electrons and 75% of the atoms' spin on one Co, it has 4 S at 2.20 Å, where Si had 4 S at 2.14 Å. At a charge of −2, with three unpaired electrons and 89% of the atoms' spin on one Co, it has 4 S at 2.25 Å, where Si had 4 S at 2.14 Å. At a charge of 0, with three unpaired electrons and 75% of the atoms' spin on one Co, it has 4 S at 2.15 Å, where Si had 4 S at 2.14 Å. At a charge of +1, it has 4 S at 2.08 Å, where Si had 4 S at 2.14 Å.", "At a charge of −2 the defect can capture a hole from the valence-band top, which frees 2.65 eV. The atoms then move, by 1.3 amu^½ Å in mass-weighted distance, and give 0.28 eV to phonons, so the emission peaks at 2.37 eV. Of that relaxation, 0.13 eV is the correction for the cell's size, mostly for the ions' polarisation beyond it. The motion and its forces are only those within the cell. By the forces that set off that motion, the phonons' mean energy is 57 meV, and so the Huang–Rhys factor is 5.0. That makes the band 0.30 eV wide at half its height in the cold, and 0.33 eV at 300 K. The two states' parabolas cross 4.9 eV up, which is the classical barrier to capture without light. Any error in HSE06's gap passes into these energies. Stiff modes rule the phonons' mean energy, so the Huang–Rhys factor is a lower bound. This isn't the light of a transition within Co's own d or f shells, which wasn't calculated. In our tests in GaN, this method's emission peaks were 0.15 to 0.9 eV too low.", "These numbers aren't settled, and are only for information. With the Fermi level at the valence-band top, the formation energy came out at 2.90 eV at a charge of +3.", "With the Fermi level less than 1.20 eV below the conduction-band bottom its energy is below zero, so it would form until it had pushed the Fermi level back.", "The size correction reaches 1.8 eV, so the energy at a charge of −3 is less sure. Only the nearest neighbours are listed, so longer bonds may be left out. HSE06 often makes so wide a gap too narrow, by a few tenths of an eV or, in the widest, by over 2 eV, so levels may lie further from one edge or both than is given, and one just inside the true gap may be missed. The edges' error also passes into the formation energies of charged states, and of those with a shallow or localised carrier.", "The remaining notes are on the crystal's structure and ground state.", "The crystal lies 22 meV per atom above another structure of this formula, one built by analogy with a form of GeS₂, in space group P2_1/c, whose strongest bonds, judged by their lengths, form layers."]}, "run_times": {"this_property": ["Our DFT code, r²SCAN single point (6 atoms, 75 k-points): 5 s on 4 vCPUs (AMD EPYC).", "Our DFT code, HSE06 single point with band energies (6 atoms, 75 k-points, bands at 2 k-points): 17 s on 16 vCPUs (AMD EPYC).", "Our DFT code, r²SCAN single point with band energies (6 atoms, 128 k-points, bands at 4 k-points): 5 s on 4 vCPUs (AMD EPYC).", "Our DFT code, r²SCAN DFPT Γ-point phonons, permittivity and Born charges with their ground state (6 atoms, 75 k-points, further k-points of its own for the field's response): 19 s on 4 vCPUs (AMD EPYC).", "pydefect, finite-size charge corrections, 40 runs: 2 to 5 s each on 4 vCPUs, summing to 98 s.", "Its runs, timed or not, include those on the perfect crystal, and any on an element, but not those behind its hull of competing phases."]}}